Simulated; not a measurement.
{"formula": "LaTi2Ir2", "space_group": "I4/mmm", "property": "orbital make-up of the electronic states", "method": {"name": "r²SCAN, with Löwdin's projections of the states", "program": "our DFT code", "known_error": "In our tests on 61 crystals, our DFT code and VASP agreed within 0.05 eV on a centre and 1 point on a share nine times in ten, but another choice of orbitals often changes a share by 10 to 60% of itself, and typically moves a centre by 0.1 eV, or by 0.3 for an early metal's d and 0.7 for a metal's p."}, "notes": ["Our DFT code projects the states on free atoms' orbitals, made orthogonal by Löwdin's method, and our own script averages over energy, so counts and shares are approximate.", "A shell's centre is the mean energy of the middle 80% of its filled states, over all its element's atoms, and its marks are the means around their 10% and 90% points. Its count includes its share of the bonds, so a formally empty shell has one too.", "Energies are from the Fermi level, and states are counted down to −12 eV, or −17 for La 5d and Ti 3d. A shell may have gaps between its marks, so its centre is a mean and needn't be a level. Weight in a distant band can pull a mark far out, and the centre too.", "Densities of states are of both spins, and are converged to about 5%, except beside narrow peaks and in dips. Those at the Fermi level are averaged over about 0.1 eV, so beside a steep edge they take in its tail.", "The rest of the states lies in shells that aren't named, such as most elements' outer s, or in no orbital, as between the atoms. Most metals' empty p shells aren't projected on, so their neighbours' counts and shares take in part of that weight.", "The d shell of La is wide enough to take in part of the neighbours' states, so its weight in the filled states and at the Fermi level can be too high.", "The f shell of La is empty in the free atom, so its count is mixed in from other states, and its weight in the filled states and at the Fermi level depends much on the projection.", "These states are calculated without spin–orbit coupling, which would split Ir 5d."], "values": {"filled_shells": {"La 5d": {"electrons_per_atom": 2.2, "centre_eV": -2.39, "lower_mark_eV": -4.7, "upper_mark_eV": -0.2}, "La 4f": {"electrons_per_atom": 0.2, "centre_eV": -2.11, "lower_mark_eV": -3.9, "upper_mark_eV": -0.2}, "Ti 3d": {"electrons_per_atom": 2.8, "centre_eV": -2.19, "lower_mark_eV": -4.0, "upper_mark_eV": -0.2}, "Ir 5d": {"electrons_per_atom": 8.0, "centre_eV": -3.22, "lower_mark_eV": -4.1, "upper_mark_eV": -2.0}}, "states_at_the_fermi_level_per_eV_per_atom": 0.96, "mean_states_per_eV_per_atom_in_ranges_from_the_fermi_level": {"−1.5 to 0 eV": 0.68, "−0.3 to 0 eV": 0.99, "0 to 0.3 eV": 0.82, "0 to 1.5 eV": 0.98}, "shares_at_the_fermi_level_percent": {"Ti 3d": 52, "La 5d": 24, "Ir 5d": 9, "La 4f": 2, "the rest": 14}, "states_at_the_fermi_level_per_eV_per_atom_of_its_element": {"La 5d": 1.15, "La 4f": 0.094, "Ti 3d": 1.25, "Ir 5d": 0.21}}, "structure": {"cell": {"a": 4.302, "c": 10.825}, "sites": [["La", "2a", 0, 0, 0], ["Ti", "4d", 0, 0.5, 0.25], ["Ir", "4e", 0, 0, 0.376]], "relaxed_in": "r²SCAN", "starting_structure": "a calculated one from the Open Quantum Materials Database"}, "ground_state": {"method": "r²SCAN", "program": "our DFT code", "energy_above_hull_meV_per_atom": 0, "magnetic_order": "none"}, "notes_on_the_results": {"notes": ["Within 1.5 eV of the Fermi level the density of states, per eV and atom and averaged over about 0.1 eV, is highest (2.07) at the upper end of that range. Within 1.5 eV of the Fermi level it is lowest (0.45) at the lower end of that range."]}, "run_times": {"this_property": ["Our DFT code, r²SCAN single point with density of states (5 atoms, 9×9×9 k-mesh, 17×17×17 k-mesh for the density of states): 31 s on 4 vCPUs (AMD EPYC)."]}}